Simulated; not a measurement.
{"molecule": "Si(OMe)3(OCH2CF3)", "what": "The cross section and rate for the ionisation of trimethoxy(2,2,2-trifluoroethoxy)silane by electrons, with its polarisability, in the gas", "formula": "C5H11F3O4Si", "ligands": {"OMe": "methoxo", "OCH2CF3": "2,2,2-trifluoroethoxo"}, "about": "Each species is calculated as one molecule in vacuum, in its lowest form found. Molecules are chosen to fill series, and some have never been made.", "series": ["The ions of Si(OCH2CF3)X3, in the gas", "The ions of Si(OMe)3X, in the gas"], "method": {"structure": "The lowest form found of the neutral, a singlet, from starts that the learned potential OrbMol-v2 proposed. It was relaxed in ωB97X-D3(BJ), in PySCF.", "cross_section": "The binary-encounter-Bethe (BEB) model of Kim and Rudd (Phys. Rev. A 50, 3954), a formula with no fitted constant, on the binding and kinetic energies of Hartree–Fock orbitals from PySCF 2.15.1. Those are in def2-TZVP. The level with the largest share (97%) of the orbital that ωB97X-D3(BJ)'s ion lacks is moved to ωB97M-V's vertical ionisation energy, as is any that lies above that, and the others keep Hartree–Fock's energies, which are often too deep. The rates depend strongly on those levels, so they're rougher than the peak. It's the total over all the ions that a collision gives, but leaves out excitation followed by autoionisation. Orbitals of like energies are listed together. Atoms beyond Ne have that basis uncontracted, and SBKJC core potentials, after Huo and Kim (Chem. Phys. Lett. 319, 576). Ionisation from those cores is left out.", "on_G₀W₀'s_levels": "The same sum, on ωB97X-D3(BJ)'s orbitals in that basis, with their binding energies from PySCF's G₀W₀ (density-fitted, by analytic continuation), and with no level moved. Each estimates a band of the photoelectron spectrum, without spin–orbit coupling, though beyond about 20 eV a real band often breaks up into satellites. Levels that DFT puts deeper than 40 eV only keep DFT's energies, and are marked so. A level's make-up is Löwdin's, in the free atoms' orbitals.", "dipole_and_polarisability": "ωB97M-V without its VV10 term, in PySCF, with all electrons in x2c-TZVPPall and diffuse functions. The polarisability is the electronic part alone, from the dipole in small static fields."}, "checks_against_measurements": ["On 13 measured peak cross sections of main-group molecules (etchants, CO2 and halides of Si, Ga, Ge and Sn), BEB on Hartree–Fock's levels is off by a mean of 1.54 Å² (20.6%), and it misses the limits that were set beforehand (20% in values, 50% in their differences, and 85% of those with the right sign). Its mean signed error is -9.8%, and its largest is 3.71 Å². Its differences between related molecules are 38% off, and 10 of the 11 that are clearly not zero have the right sign. On those 13, BEB on G₀W₀'s levels is off by 22.7%, and misses the limits too. On 7 more (alcohols, oxides of nitrogen and C2H2), which are too few to judge, the two are off by 12.5% and 20.6%, or 16.1% and 19.5% with a rough value for SiMe4.", "The rates, and the cross sections away from the peak, aren't checked.", "On 240 measured photoelectron bands up to 20 eV, of 50 small closed-shell molecules with no metal (matched in order), G₀W₀ is off by a mean of 0.24 eV (1.6%) and at most 1.0 eV, which passes the limit of 3% that was set beforehand. On 58 measured first bands of closed shells, many with heavy atoms, G₀W₀ is off by a mean of 0.15 eV (1.3%) and at most 0.5 eV, which passes the limit of 3% that was set beforehand. Radicals' aren't checked.", "On 16 measured polarisabilities (of hydrides, halides, three metallocenes and OsO4), ωB97M-V is off by a mean of 0.31 Å³ (3.6%), which passes the limit of 6% that was set beforehand, as do its trends. It had no case like this one, so this counts as unchecked."], "vertical_ionisation_energy_eV": {"ωB97M-V": 10.69, "PBE0-D3(BJ)": 10.13, "r²SCAN-D4": 9.63, "B2GP-PLYP-D3(BJ)": 10.67}, "Hartree–Fock_orbitals_[binding_eV,kinetic_eV,electrons]": [[12.5, 54.1, 4, "moved to the ionisation energy"], [12.9, 51.6, 4], [13.2, 48.9, 2], [13.5, 54.9, 2], [13.7, 45.3, 2], [14.1, 49.6, 2], [16.3, 55.6, 2], [16.4, 43.8, 4], [17.0, 45.4, 6], [17.2, 41.8, 2], [17.5, 50.3, 2], [17.7, 88.9, 4], [18.0, 74.9, 2], [18.3, 44.4, 2], [18.5, 50.7, 2], [18.7, 57.1, 2], [19.3, 74.8, 4], [20.2, 47.0, 2], [21.5, 59.6, 2], [22.3, 73.2, 4], [24.9, 67.7, 2], [25.2, 42.1, 4], [25.7, 41.1, 2], [28.4, 57.0, 2], [36.8, 70.4, 6], [38.1, 64.7, 2], [44.3, 105.2, 4], [46.8, 91.3, 2], [308.4, 436.1, 10], [559.5, 794.3, 8], [716.5, 1013.4, 6]], "BEB_cross_section_Å²": {"12 eV": 0.212, "15 eV": 1.19, "20 eV": 4.34, "30 eV": 11.3, "50 eV": 18.6, "70 eV": 21.3, "100 eV": 22.0, "200 eV": 19.0, "500 eV": 11.9, "1000 eV": 7.43}, "its_peak": {"eV": 96, "Å²": 22.0}, "BEB_rate_coefficient_for_Maxwellian_electrons_m³_per_s": {"kT = 2 eV": {"value": 1.8e-16, "with_the_methods'_highest_and_lowest_ionisation_energies": [1.8e-16, 2.8e-16]}, "kT = 3 eV": {"value": 1.9e-15, "with_the_methods'_highest_and_lowest_ionisation_energies": [1.9e-15, 2.5e-15]}, "kT = 5 eV": {"value": 1.6e-14, "with_the_methods'_highest_and_lowest_ionisation_energies": [1.6e-14, 1.9e-14]}, "kT = 10 eV": {"value": 1.1e-13, "with_the_methods'_highest_and_lowest_ionisation_energies": [1.1e-13, 1.2e-13]}}, "on_G₀W₀'s_levels": {"G₀W₀_levels_[binding_eV,kinetic_eV,electrons,make-up]": [[11.1, 58.5, 4, "74% O 2p"], [11.5, 55.9, 2, "69% O 2p"], [11.8, 55.2, 2, "65% O 2p"], [12.1, 52.6, 2, "59% O 2p"], [12.2, 58.2, 2, "58% O 2p"], [12.6, 47.5, 2, "48% O 2p, 22% H 1s"], [12.7, 53.0, 2, "58% O 2p"], [14.6, 71.7, 2, "50% F 2p, 22% O 2p"], [15.1, 95.8, 2, "99% F 2p"], [15.3, 40.9, 4, "43% C 2p, 29% O 2p"], [15.4, 83.8, 4, "80% F 2p"], [15.7, 48.3, 2, "38% O 2p, 33% C 2p"], [15.8, 39.9, 6, "42% C 2p, 28% O 2p"], [16.4, 67.8, 2, "61% F 2p"], [16.7, 59.5, 2, "42% F 2p, 23% O 2p"], [16.7, 81.0, 2, "90% F 2p"], [17.0, 44.0, 4, "44% O 2p, 29% C 2p"], [17.3, 45.1, 2, "41% O 2p, 29% C 2p"], [18.4, 47.3, 2, "27% O 2p, 27% C 2p"], [19.2, 54.5, 2, "31% F 2p, 30% C 2p"], [20.2, 72.9, 4, "66% F 2p"], [22.4, 72.0, 2, "46% F 2p"], [22.6, 44.1, 4, "38% C 2s, 30% H 1s"], [23.1, 42.5, 2, "36% C 2s, 25% H 1s"], [25.1, 57.4, 2, "34% C 2s"], [31.4, 70.7, 6, "66% O 2s"], [32.5, 64.0, 2, "62% O 2s"], [38.2, 105.5, 4, "82% F 2s"], [40.9, 89.5, 2, "68% F 2s, 20% C 2s"], [282.2, 435.7, 10, "99% C 1s", "DFT's"], [523.1, 793.8, 8, "100% O 1s", "DFT's"], [674.7, 1012.8, 6, "100% F 1s", "DFT's"]], "BEB_cross_section_Å²": {"12 eV": 0.159, "15 eV": 1.62, "20 eV": 5.99, "30 eV": 14.0, "50 eV": 22.0, "70 eV": 24.7, "100 eV": 25.2, "200 eV": 21.5, "500 eV": 13.4, "1000 eV": 8.29}, "its_peak": {"eV": 92, "Å²": 25.3}, "BEB_rate_coefficient_for_Maxwellian_electrons_m³_per_s": {"kT = 2 eV": 2.4e-16, "kT = 3 eV": 2.6e-15, "kT = 5 eV": 2.1e-14, "kT = 10 eV": 1.4e-13}, "agreement": "Its first level, at 11.13 eV, is 4% above ωB97M-V's vertical ionisation energy. Its peak is 15% above that on Hartree–Fock's levels, and its rate at kT = 3 eV is 34% above theirs."}, "in_ωB97M-V": {"dipole_moment_D": 2.45, "mean_polarisability_Å³": 15.1}, "atoms_in_ωB97X-D3(BJ)_Å": "Si 0.000 0.000 0.000; C -2.437 -0.682 0.872; O -1.430 0.308 0.713; H -2.061 -1.537 1.456; H -3.285 -0.227 1.404; H -2.790 -1.049 -0.107; C 1.785 -1.988 0.197; O 0.589 -1.365 0.647; H 1.922 -2.918 0.768; H 1.722 -2.231 -0.876; H 2.657 -1.337 0.369; C -0.404 0.860 -2.501; O -0.072 -0.197 -1.611; H 0.341 1.670 -2.445; H -0.418 0.456 -3.524; H -1.399 1.276 -2.270; F 2.482 2.509 3.256; C 2.401 1.833 2.090; F 2.693 0.543 2.348; F 3.359 2.307 1.275; C 1.009 1.995 1.495; O 0.924 1.331 0.264; H 0.839 3.074 1.353; H 0.282 1.621 2.234", "run_times": ["ωB97X-D3(BJ) relaxations of a neutral species, with its vibrations, and its single points in four functionals and with spin–orbit coupling, and its ions at that structure, its Hartree–Fock orbitals and its dipole in small fields, in PySCF (24 atoms): 1,639 s on 16 vCPUs (AMD EPYC).", "ωB97X-D3(BJ) single points of a neutral and its cation, with the neutral's Hartree–Fock orbitals and G0W0 levels, in PySCF (24 atoms): 474 s on 16 vCPUs (AMD EPYC)."]}